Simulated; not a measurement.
{"formula": "Cs3Ba2PaS6", "space_group": "C2/m", "property": "effective masses", "method": {"name": "r²SCAN+rVV10 without spin–orbit coupling or phonons, as the bare bands' conductivity masses, averaged over each edge's carriers at 300 K", "program": "The DFT code and BoltzTraP2 26.3.1"}, "notes": ["A carrier's mass is the harmonic mean over directions.", "The distance to the next band is the least at one k-point, among the states within 0.1 eV of the edge.", "A density-of-states mass gives the effective density of states at 300 K, and can lie under the conductivity mass where a band isn't parabolic.", "Values are capped at 50 mₑ. A heavier mass is only rough, and the interpolation's noise can make it far too light.", "In reality an actinide's 5f bands are much changed by spin–orbit coupling and by correlation, which are left out, so the figures for any edge that is made of them are only a rough guide.", "Coordinates of k are in the reciprocal axes of the conventional cell.", "The remaining notes are on the crystal's structure and ground state.", "Few compounds of Pa have been made, so a missing competing phase is likelier than usual.", "The gap in r²SCAN+rVV10 is typically 20 to 30% too narrow, by our tests.", "With spin–orbit coupling a gap in r²SCAN+rVV10 is usually too narrow, so it needn't be nearer the real one than the gap without."], "caution": "Some of these results are doubtful; see the notes after them.", "values": {"electron_mass_mₑ": 49, "electron_masses_by_direction_mₑ": {"along b": 35, "at 6° from a": 42, "at 6° from the normal to the ab plane": "over 50"}, "electron_density_of_states_mass_mₑ": 17, "effective_density_of_conduction_states_at_300_K_per_cm3": 1.8e+21, "conduction_bottom_at": "near k = (0.08, 1, 0.33)", "distance_to_the_next_conduction_band_eV": 0.16, "hole_mass_mₑ": 2.9, "hole_masses_by_direction_mₑ": {"at 8° from a": 1.9, "along b": 2.7, "at 8° from the normal to the ab plane": 7.0}, "hole_density_of_states_mass_mₑ": 8.1, "effective_density_of_valence_states_at_300_K_per_cm3": 5.8e+20, "valence_top_at": "near k = (0.08, 1, 0.33)", "distance_to_the_next_valence_band_eV": 0.04}, "structure": {"cell": {"a": 7.703, "b": 13.277, "c": 8.327, "beta": 107.8}, "sites": [["Cs", "2a", 0, 0, 0], ["Cs", "4g", 0, 0.3246, 0], ["Ba", "4h", 0, 0.1657, 0.5], ["Pa", "2d", 0, 0.5, 0.5], ["S", "4i", 0.2793, 0, 0.6951], ["S", "8j", 0.2074, 0.356, 0.6906]], "relaxed_in": "r²SCAN+rVV10", "starting_structure": "a calculated one from the Alexandria database"}, "ground_state": {"method": "r²SCAN+rVV10", "program": "dft", "energy_above_hull_meV_per_atom": 0, "magnetic_order": "none"}, "notes_on_the_results": {"notes": ["Electrons, whose edge lies at a point near k = (0.08, 1, 0.33): 34.8 mₑ along b, 41.5 at 6° from a and 130 at 6° from the normal to the ab plane, with a harmonic mean of 49.4. Their density-of-states mass, with all bands and valleys, is 17.3 mₑ. At the edge's own wavevector, the next band lies 0.31 eV higher. Among the states within 0.1 eV of the edge, that vertical distance falls to about 0.16 eV.", "HSE06 puts the conduction bottom at zone-boundary point k = (0, 1, 0.5), so the electrons' masses may differ from these.", "HSE06 puts the valence top near k = (0.13, 1, 0.21), so the holes' masses may differ from these."], "on_the_method": {"known_error": "We have no test on bands as narrow as its electrons', whose masses depend strongly on the functional, and whose real carriers often hop as small polarons."}}, "run_times": {"this_property": ["r²SCAN+rVV10 single point with band energies, 5 runs (12 atoms, 3×3×3 k-mesh): from 9 s (bands at 52 k-points) to 28 s (bands at 320 k-points) on 16 vCPUs, summing to 84 s.", "r²SCAN+rVV10 single point with band energies (12 atoms, 3×3×3 k-mesh, bands at 1 k-point): 15 s on 4 vCPUs (Intel Xeon).", "BoltzTraP2, band interpolation and Boltzmann transport (12 atoms, 11 bands, 565 irreducible k-points): 9 s on 4 vCPUs (AMD EPYC).", "Together these used 24 vCPU-minutes."]}}